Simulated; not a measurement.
{"formula": "EuSn2P2", "space_group": "R-3m", "property": "band gap", "method": {"name": "HSE06, without phonons or spin–orbit coupling", "program": "dft", "known_error": "In our tests HSE06 closed several narrow gaps, of up to 0.3 eV, and an optical one of 0.75 eV. A zero can also be false where the real crystal has a lower symmetry."}, "notes": ["The run keeps the crystal's symmetry, so it could miss a gap that needs orbitals or charges to order.", "The remaining notes are on the crystal's structure and ground state.", "r²SCAN can make the volume of a compound of divalent Eu 5% too small."], "caution": "The crystal's structure or ground state is in some doubt; see the notes after the results.", "values": {"band_gap_eV": 0.0}, "structure": {"cell": {"a": 4.088, "c": 25.778}, "sites": [["Eu", "3a", 0, 0, 0], ["Sn", "6c", 0, 0, 0.212], ["P", "6c", 0, 0, 0.4037]], "relaxed_in": "r²SCAN+rVV10", "starting_structure": "a calculated one from the Alexandria database"}, "ground_state": {"method": "r²SCAN+rVV10", "program": "dft", "energy_above_hull_meV_per_atom": 0, "band_gap_eV": 0.0, "band_gap_with_spin_orbit_eV": 0.0, "magnetic_order": "ferromagnetic", "kind_of_order_is_decided_in_this_method": false}, "notes_on_the_results": {"notes": ["The valence and conduction bands overlap, by at least 0.35 eV.", "Neither spin has a gap at the Fermi level in HSE06.", "The remaining notes are on the crystal's structure and ground state.", "The magnetic order is undecided, since the lowest states are too close to rank with confidence.", "r²SCAN puts europium's filled 4f states too high, which often closes a gap, and then makes its magnetic order unreliable. In that functional the crystal's electrons nearly fill whole bands, so the real one may well be a semiconductor.", "Spin–orbit coupling takes the ground state's density of states at the Fermi level from 0.11 to 0.15 per eV per atom.", "r²SCAN+rVV10 can choose the wrong magnetic order in a metal."]}, "run_times": {"this_property": ["HSE06 single point with band energies, 2 runs (5 atoms, 196 k-points, bands at 7 k-points, spin-polarised): 38 to 56 s each on 16 vCPUs (Intel Xeon).", "PBEsol+U single point, 2 runs (5 atoms, 25 k-points, spin-polarised): 5 to 6 s each on 4 vCPUs (Intel Xeon).", "PBEsol+U search for the lowest filling of the orbitals (5 atoms, 25 k-points, spin-polarised, light settings): 9 s on 4 vCPUs (Intel Xeon).", "Together these used 26 vCPU-minutes."]}}